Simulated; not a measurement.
{"formula": "RaGd2CoO5", "space_group": "Immm", "property": "magnetic ordering temperature, exchange couplings and magnons", "method": {"name": "r²SCAN+U (U = 2.3 eV on Co) fit to collinear orders' energies, with a classical Monte Carlo", "program": "The DFT code and UppASD 6.0.2", "known_error": "On oxides and fluorides with a U it was mostly too low, and came within a quarter of the measured ordering temperature for 7 of 9 in our first test but only 1 of 11 in a second, where it gave 0.1 to 2 times the measured one, and it was far too high for a ferromagnetic iodide."}, "notes": ["The couplings are from the energies of collinear orders, with the relaxed crystal held. 14 runs were made, in cells of up to 18 atoms. The k-meshes have 32 to 64 points.", "The magnons are from linear spin-wave theory without anisotropy.", "The Curie–Weiss temperature is much rougher than an ordering temperature, and can have the wrong sign where couplings compete.", "A coupling's neighbours are the number of such pairs that an atom of its first site has, on average.", "The model lacks the coupling between spins two steps apart along a row of neighbours that repeats every 3.80 Å. Where other fits of ours had such a coupling, it made 23 of 149 otherwise stable orders unstable, so a spiral isn't ruled out for the crystal.", "With a U the couplings and magnons may still be too strong. Classical spins order too low, which can hide that in the temperature.", "The values leave out spin–orbit coupling.", "The remaining notes are on the crystal's structure and ground state.", "Nearly all the compounds of Ra from which the hull is built are copies of like elements' compounds, so a missing competing phase is likelier than usual.", "In our tests on oxides, the gap in r²SCAN with a U missed measured ones by 0.5 eV on average, and was about as often too wide as too narrow.", "r²SCAN+U can choose the wrong magnetic order, or give one to a crystal that really has none."], "caution": "Some of these results are doubtful; see the notes after them.", "structure": {"cell": {"a": 3.804, "b": 5.901, "c": 11.647}, "sites": [["Ra", "2a", 0, 0, 0], ["Gd", "4j", 0.5, 0, 0.2959], ["Co", "2c", 0.5, 0.5, 0], ["O", "2d", 0.5, 0, 0.5], ["O", "8l", 0, 0.2389, 0.3496]], "relaxed_in": "r²SCAN+U (U = 2.3 eV on Co)", "starting_structure": "a guess, made by putting other elements into another crystal's structure, with its cell estimated from like compounds, by learned potentials and a fit to DFT's volumes"}, "values": {"neel_temperature_K": 48, "mean_field_temperature_K": 205, "curie_weiss_temperature_K": -18, "model_keeps_the_order": true, "magnon_bandwidth_meV": 42, "fastest_magnon_speed_km_per_s": 1.8, "slowest_magnon_speed_km_per_s": 0.45, "mean_spins_with_what_they_induce_μB": {"Gd": 7.0, "Co": 3.0}, "chief_couplings": [{"pair": "Gd–Co", "distance_Å": 3.04, "neighbours": 2, "spins": "half opposed", "J_meV": -0.6}, {"pair": "Gd–Co", "distance_Å": 4.54, "neighbours": 2, "spins": "parallel", "J_meV": 2.7}, {"pair": "Gd–Gd", "distance_Å": 3.67, "neighbours": 4, "spins": "half opposed", "J_meV": -0.8}, {"pair": "Gd–Gd", "distance_Å": 3.8, "neighbours": 2, "spins": "opposed", "J_meV": -0.24}, {"pair": "Gd–Gd", "distance_Å": 4.75, "neighbours": 1, "spins": "opposed", "J_meV": -0.26}, {"pair": "Co–Co", "distance_Å": 3.8, "neighbours": 2, "spins": "opposed", "J_meV": -25.9}]}, "ground_state": {"method": "r²SCAN+U", "program": "dft", "energy_above_hull_meV_per_atom": 0, "magnetic_order": "antiferromagnetic"}, "notes_on_the_results": {"notes": ["They are fitted to E = −Σ J e·e over pairs of unit vectors, so a positive J favours parallel spins. There are 7 couplings, out to 5.9 Å, which take in those of longer bonds. Of the couplings, 1 is too small to tell from none, and taken as none. The fit has no separate term for one bond within that reach, at 5.90 Å, so its coupling is either missing or taken in by others. The fit misses the energies by 0.09 meV per spin, where those energies span 25 meV per spin.", "All of one atom's couplings add up to: Gd +6.20, Co +62.8 meV. In such a sum each counts as positive where it favours this order. In the model, parallel spins lie 20 meV per spin above this order, with the structure held.", "In the model this order is stable against every small turn, so no spiral, canting or other order lies lower.", "Near its ordering temperature its more weakly coupled spins have lost most of their order, which loosens the ties among the rest. So that temperature is from a second Monte Carlo, on a larger sample that is shaped for the stiffness left there. It is only an estimate, and may be the temperature at which the order spreads across one of that sample's layers.", "With the same couplings, quantum spins that all had one S would have mean-field and Curie–Weiss temperatures (S + 1)/S times as large as these classical ones. But the model's moments differ in size, and if the real spins do too, no such factor holds."]}, "run_times": {"this_property": ["r²SCAN+U single point, 14 runs (spin-polarised): from 51 s (9 atoms, 64 k-points) to 2.6 min (18 atoms, 32 k-points) on 4 vCPUs (Intel Xeon), summing to 21 min.", "UppASD, classical Heisenberg Monte Carlo temperature scan with the model's ground state and spin waves (6 spins and 32 couplings per cell, supercells of some thousands of spins): 26 s on 16 vCPUs (AMD EPYC).", "UppASD, classical Heisenberg Monte Carlo temperature scan on a larger sample (a supercell of some tens of thousands of spins): 84 s on 16 vCPUs (Intel Xeon).", "Together these used 1.9 vCPU-hours."]}}